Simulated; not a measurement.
{"formula": "Rb5LiO2Te", "space_group": "P4/mmm", "property": "point defect", "of": {"defect": "N on Te's site"}, "method": {"name": "r²SCAN+rVV10 supercell at one k-point, searched from several starting structures in PBEsol, corrected for its size, and set against HSE06's band edges", "program": "VASP 6.6.1, with our DFT code for the band edges and the permittivity, our DFT code for the search for higher spins, and pydefect 0.10.1 for the correction", "known_error": "Twenty-four acceptors' levels were 0.26 eV from measured ones on average, and mostly too deep; formation energies were 0.5 eV off for Schottky and Frenkel pairs, nearly all in halides, and a like calculation of neutral oxygen vacancies was 0.8 eV off."}, "notes": ["Charges from +1 to −1 were calculated, in a supercell of 54 atoms whose images lie 12.3 Å apart. There, at one mean-value k-point, away from Γ, VASP relaxed seven defect structures with PBEsol, and then, with r²SCAN+rVV10, the best at each charge that the defect held. A relaxation stops, often at its first step in the second functional, once it is predicted to gain under 4 meV more in the first or 8 meV in the second, and that gain is counted. One that runs out of steps may have up to 50 meV left. The size correction (after Kumagai and Oba) uses a static permittivity of 7.4 to 7.7 by axis.", "N₂ and O₂ are taken as no richer than at 1000 K and 1 bar, and all else is at 0 K.", "The remaining notes are on the crystal's structure and ground state.", "Without spin–orbit coupling, a narrow gap in r²SCAN+rVV10 of a compound of Sb, Te, Hg or Tl can be too wide as well as too narrow."], "caution": "Some of these results are doubtful; see the notes after them.", "values": {"host_band_gap_eV": 1.95, "stable_charges": [1, 0], "further_charges_may_be_stable": true, "transition_levels": [{"charges": "+1/0", "above_valence_band_eV": null, "below_conduction_band_eV": null}], "formation_energy_with_fermi_level_at_valence_band_top_eV": {"+1": null, "0": 3.03}, "formation_energy_with_fermi_level_in_mid_gap_eV": null, "growth_for_these_energies": {"favours_the_defect": "most", "chemical_potentials_from_elements_at_0_K_eV": {"N": -1.03, "Te": -3.73}, "in_equilibrium_with": ["the phases into which the crystal would decompose, in its place", "N₂ gas at 1000 K and 1 bar", "solid Rb₂O from the Materials Project", "solid Rb₆OTe₂ from Alexandria", "solid Rb₉O₂ from the Materials Project"]}, "unpaired_electrons": {"+1": null, "0": 1}}, "structure": {"cell": {"a": 5.541, "c": 9.422}, "sites": [["Rb", "1a", 0, 0, 0], ["Rb", "4i", 0, 0.5, 0.2624], ["Li", "1b", 0, 0, 0.5], ["O", "2g", 0, 0, 0.3127], ["Te", "1c", 0.5, 0.5, 0]], "relaxed_in": "r²SCAN+rVV10", "starting_structure": "a calculated one from the Alexandria database"}, "ground_state": {"method": "r²SCAN+rVV10", "program": "our DFT code", "energy_above_hull_meV_per_atom": 41, "magnetic_order": "none"}, "notes_on_the_results": {"notes": ["Aligned by the mean electrostatic potential, HSE06's valence-band top lies 0.60 eV below r²SCAN+rVV10's, and its conduction-band bottom 0.41 eV above r²SCAN+rVV10's, whose gap is 0.94 eV with the supercell's settings. These values leave out spin–orbit coupling, which hardly changes the ground state's gap. Unless it is said below, a deep level stays put while those edges move, so its depth changes by that edge's shift.", "It isn't known whether the defect can turn negative.", "At a charge of 0, with one unpaired electron and 88% of the atoms' spin on one N, it has 12 Rb at 3.19 to 4.11 Å, where Te had 12 Rb at 3.71 to 3.92 Å. At a charge of +1, with two unpaired electrons and 95% of the atoms' spin on one N, it has 11 Rb at 3.44 to 4.18 Å, where Te had 12 Rb at 3.71 to 3.92 Å (of which 1 Rb is now 4.20 Å away).", "These energies put the crystal 41 meV per atom above its competing phases of other formulas, so it is taken as level with them, which narrows the chemical potentials' range or fixes them.", "Where a closed shell's last filled and first empty orbitals lay close in energy and were at least partly localised, our DFT code relaxed it in r²SCAN+rVV10 both without spin and as a triplet. For the charge of −1, where they lay 0.22 eV apart, the triplet puts an electron into the conduction band, and so isn't counted as a state of the defect; its total energy is 0.29 eV lower than the closed shell's. With the true, wider gap the defect might hold such a triplet, so the spin at −1 is unsure in r²SCAN+rVV10. No state with opposed spins and no net moment was sought.", "For the charge of −1 the higher spin is passed over only for how its spread carriers are counted. With the true, wider gap the defect might hold them otherwise than in r²SCAN+rVV10, and that spin might then be the lower. So the energy at a charge of −1 turns on that, and isn't settled.", "These numbers aren't settled, and are only for information. With the Fermi level at the valence-band top, the formation energy came out at 5.45 eV at a charge of −1.", "Each charge's spin was chosen at a k-point that splits degenerate levels, and in PBEsol unless another came close there or a triplet was run as above, so a higher one may be the true one. Only the nearest neighbours are listed, so longer bonds may be left out.", "With two or more holes, this defect may have a lower structure than the search found, since the atoms around it can then bond or move in more ways than were tried. So the values that this is likeliest to change aren't given, and the others are for the structures that were found."]}, "run_times": {"this_property": ["Our DFT code, r²SCAN single point, 2 runs (9 atoms): 4 s (36 k-points) and 12 s (128 k-points) on 4 vCPUs.", "Our DFT code, r²SCAN single point with band energies, 3 runs (9 atoms): from 4 s (36 k-points, bands at 13 k-points) to 14 s (64 k-points, bands at 4 k-points) on 4 vCPUs, summing to 32 s.", "Our DFT code, HSE06 single point with band energies (9 atoms, 75 k-points, bands at 1 k-point): 70 s on 16 vCPUs (Intel Xeon).", "Our DFT code, r²SCAN DFPT Γ-point phonons, permittivity and Born charges with their ground state (9 atoms, 72 k-points, further k-points of its own for the field's response): 58 s on 16 vCPUs (AMD EPYC).", "pydefect, finite-size charge corrections, 8 runs: 2 to 3 s each on 4 vCPUs (AMD EPYC), summing to 18 s.", "Our DFT code, r²SCAN+rVV10 relaxation of a supercell's atoms, to compare its spins, 2 runs (54 atoms, 1 k-point): 70 s (1 step) and 35 min (spin-polarised, 5 steps) on 4 vCPUs (Intel Xeon).", "Its runs, timed or not, include those on the perfect crystal, and any on an element, but not those behind its hull of competing phases."]}}